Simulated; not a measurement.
{"formula": "Ba5Ga2Al3Pb", "space_group": "P-6m2", "property": "relaxed structure and formation energy", "method": {"name": "r²SCAN", "program": "dft", "known_error": "On alloys and other crystals with few anions or none in our tests, it missed measured formation enthalpies by 0.05 eV per atom and volumes by 1.5% on average. Its competing phases and elements may have used any of our builds. Put on one zero, their energies agreed within 0.13 meV per atom in nine of ten, but about one magnetic run in fifty ended in another state."}, "notes": ["A learned potential took the relaxation's first steps, and DFT finished it. No distortion of lower symmetry was looked for, except any that an order of spins or orbitals brings, so the crystal may be unstable against one.", "The values with spin–orbit coupling rest on a further run, with no atom moved. All the others leave it out.", "The hull is built from a list of measured and predicted phases of these elements, in the same method. Most of those were relaxed by a learned potential and then loosely by DFT, which in a few left the potential's cell as it was.", "Without spin–orbit coupling, which lowers free atoms of Tl, Pb, Bi and Po, the cohesive energy is too high.", "The states at the Fermi level are averaged over about 0.1 eV.", "A label such as Ba1 counts that element's sites, in the structure's order.", "Our list of phases has no other structure of this formula, so none was compared."], "structure": {"cell": {"a": 6.001, "c": 11.22}, "sites": [["Ba", "1a", 0, 0, 0], ["Ba", "2h", "1/3", "2/3", 0.3271], ["Ba", "2i", "2/3", "1/3", 0.2033], ["Ga", "2g", 0, 0, 0.323], ["Al", "3k", 0.8257, 0.1743, 0.5], ["Pb", "1c", "1/3", "2/3", 0]], "relaxed_in": "r²SCAN", "before_relaxation": {"source": "a calculated one from the Open Quantum Materials Database", "space_group": "P-6m2", "cell": {"a": 6.066, "c": 11.155}, "sites": [["Ba", "1a", 0, 0, 0], ["Ba", "2h", "1/3", "2/3", 0.3283], ["Ba", "2i", "2/3", "1/3", 0.2006], ["Ga", "2g", 0, 0, 0.3223], ["Al", "3k", 0.8226, 0.1774, 0.5], ["Pb", "1c", "1/3", "2/3", 0]]}}, "values": {"formation_energy_eV_per_atom": -0.532, "energy_above_hull_meV_per_atom": 0, "cohesive_energy_eV_per_atom": 3.21, "band_gap_eV": 0.0, "states_at_fermi_level_per_eV_per_atom": 0.24, "unenhanced_sommerfeld_coefficient_mJ_per_K2_per_mol_of_atoms": 0.58, "density_g_per_cm3": 5.29, "volume_Å3_per_atom": 31.81, "magnetic_order": "none", "formation_energy_with_spin_orbit_eV_per_atom": -0.539, "band_gap_with_spin_orbit_eV": 0.0, "states_at_fermi_level_with_spin_orbit_per_eV_per_atom": 0.27, "dimensions_of_bonding": 3, "is_polar": false, "nearest_neighbours_Å": {"Ga–Al": 2.69, "Ba–Pb": 3.46, "Ba–Ga": 3.47}, "neighbours": {"Ba1": "3 Pb at 3.46 Å, 2 Ga at 3.62 Å and 6 Ba at 4.15 Å", "Ba2": "3 Ga at 3.47 Å, 6 Al at 3.57 Å, 1 Pb at 3.67 Å and 4 Ba (3 at 3.73 and 1 at 3.88 Å)", "Ba3": "3 Ga at 3.72 Å, 3 Al at 3.72 Å, 7 Ba (3 at 3.73, 3 at 4.15 and 1 at 4.56 Å) and 3 Pb at 4.15 Å", "Ga": "3 Al at 2.69 Å and 7 Ba (3 at 3.47, 1 at 3.62 and 3 at 3.72 Å)", "Al": "2 Ga at 2.69 Å, 4 Al (2 at 2.86 and 2 at 3.14 Å) and 6 Ba (4 at 3.57 and 2 at 3.72 Å) [icosahedron]", "Pb": "11 Ba (3 at 3.46, 2 at 3.67 and 6 at 4.15 Å)"}, "shortest_distances_of_other_pairs_Å": {"Ga–Ga": 3.97}, "lowest_mixture_of_other_formulas": [{"formula": "Ba3Ga2Al3", "space_group": "P6_3/mmc", "share_of_atoms": 0.727, "formation_energy_eV_per_atom": -0.426, "structure_is_from": "the Materials Project"}, {"formula": "Ba2Pb", "space_group": "Pnma", "share_of_atoms": 0.273, "formation_energy_eV_per_atom": -0.745, "structure_is_from": "the Materials Project"}], "energy_above_that_mixture_meV_per_atom": -20}, "notes_on_the_results": {"notes": ["The formation energy is relative to bcc Ba, α-Ga, fcc Al and fcc Pb.", "The relaxed crystal is itself among the listed phases, one from OQMD.", "No moments survive from a start with parallel spins."]}, "run_times": {"relaxation_and_ground_state": ["The learned potential PET-MAD, first guess at the structure, which DFT may not use (11 atoms): 19 s on 4 vCPUs (AMD EPYC).", "r²SCAN single point, 4 runs (11 atoms): from 17 s (144 k-points, light settings) to 41 s (32 k-points, spin-polarised) on 4 vCPUs (Intel Xeon), summing to 2.0 min.", "r²SCAN relaxation (11 atoms, 196 k-points, 5 steps): 9 s on 16 vCPUs (Intel Xeon).", "r²SCAN single point with band energies (11 atoms, 196 k-points, bands at 84 k-points): 69 s on 16 vCPUs (Intel Xeon).", "r²SCAN single point with density of states (11 atoms, 75 k-points, 600-point k-mesh for the density of states): 26 s on 4 vCPUs (Intel Xeon).", "r²SCAN+SOC single point with density of states (11 atoms, 75 k-points, 600-point k-mesh for the density of states): 61 s on 16 vCPUs (Intel Xeon).", "Together these used 48 vCPU-minutes."]}}